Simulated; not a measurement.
{"formula": "MnNi3Al4", "space_group": "Pmmm", "property": "plasma frequency and Fermi velocity", "method": {"name": "r²SCAN", "program": "The DFT code and BoltzTraP2 26.3.1", "known_error": "In our tests on 28 metals, its plasma frequencies missed the measured ones by 13% in the median and were mostly too high, most of all in the magnets Fe and FeSn, at 1.7 and 2.6 times the measured."}, "notes": ["BoltzTraP2 interpolated the bands from 1686 irreducible k-points. The sums over the Fermi surface are at 300 K, without spin–orbit coupling. The plasma frequency is Drude's, unscreened. All electrons are taken to have one mean free path λ, which isn't calculated. Correlations that make electrons heavier are left out.", "These are the figures of the magnetic order that is given, and can change much with that order.", "The remaining notes are on the crystal's structure and ground state.", "A non-collinear magnetic order, of which none was calculated, may be lower.", "r²SCAN can give a metal moments that are too large, or that the real one lacks, and can choose the wrong order."], "caution": "The crystal's structure or ground state is in some doubt; see the notes after the results.", "structure": {"cell": {"a": 2.839, "b": 4.139, "c": 8.279}, "sites": [["Mn", "1a", 0, 0, 0], ["Ni", "1c", 0, 0, 0.5], ["Ni", "2r", 0, 0.5, 0.2489], ["Al", "1f", 0.5, 0.5, 0], ["Al", "1h", 0.5, 0.5, 0.5], ["Al", "2s", 0.5, 0, 0.2589]], "relaxed_in": "r²SCAN", "starting_structure": "a calculated one from the Alexandria database"}, "values": {"plasma_frequency_eV": 3.3, "rms_fermi_velocity_1e5_m_per_s": 3.58, "resistivity_times_mean_free_path_1e-16_ohm_m2": 17.1, "lowest_plasma_frequency_eV": 2.15, "highest_plasma_frequency_eV": 4.32, "resistivity_times_mean_free_path_along_best_axis_1e-16_ohm_m2": 10.6, "resistivity_times_mean_free_path_along_worst_axis_1e-16_ohm_m2": 37.2}, "ground_state": {"method": "r²SCAN", "program": "dft", "energy_above_hull_meV_per_atom": 46, "magnetic_order": "antiferromagnetic"}, "notes_on_the_results": {"notes": ["The plasma frequency is 4.32 eV along b, 3.06 along c and 2.15 along a, with a root mean square of 3.30. On their own k-mesh, these sums have 0.39 states per eV and atom at the Fermi level.", "The resistivity times λ is 10.6 × 10⁻¹⁶ Ω m² along b, 18.6 along c and 37.2 along a, with a harmonic mean of 17.1.", "The remaining notes are on the crystal's structure and ground state.", "Another structure of this formula, one built by analogy with a form of MnFe₃Al₄, in space group P4/mmm, lies 39 meV per atom below the crystal.", "In its magnetic order, a distortion shifts atoms by up to 0.05 Å, which is averaged out in the structure that is given."]}, "run_times": {"this_property": ["r²SCAN single point with band energies, 22 runs (32 atoms, 288 k-points, spin-polarised): from 83 s (bands at 160 k-points) to 4.4 min (bands at 208 k-points) on 16 vCPUs, summing to 59 min.", "BoltzTraP2, band interpolation and Boltzmann transport, 5 runs (32 atoms): from 4 s (32 bands, 46 irreducible k-points) to 33 s (32 bands, 1,686 irreducible k-points) on 4 vCPUs (AMD EPYC), summing to 60 s.", "Together these used 16 vCPU-hours."]}}